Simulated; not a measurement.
{"formula": "BaS2O7", "space_group": "P-1", "property": "surface energy and band edges", "of": {"face": "(0 1 -1)", "termination": "O, with S at 1.40 Å and 2 O at 1.88 Å beneath it as cut"}, "method": {"name": "r²SCAN on a slab, with HSE06 for the band edges that are marked so", "program": "dft", "known_error": "In our tests on ten faces, ionisation energies were on average 0.4 eV off in HSE06 and 0.8 in r²SCAN, and up to 1.1 and 1.7 too low (MgO), and seven faces' affinities 0.3 and 0.4 eV off on average, and up to 0.9 and 1.2; the surface energy is untested."}, "notes": ["The band edges are the crystal's own, and leave out the face's states in the gap.", "The cut isn't flat, but goes round some atoms.", "The cut breaks 3.5 Ba–O (2.62 Å) bonds per nm², for the two new faces together.", "The slab is bare and stoichiometric. A learned potential (PET-OMat) chose its cut and starting positions, from which r²SCAN relaxed it, with its middle held. A reconstruction may have been missed.", "The remaining notes are on the crystal's structure and ground state.", "The gap in r²SCAN is typically 20 to 30% too narrow, by our tests."], "caution": "The crystal's structure or ground state is in some doubt; see the notes after the results.", "structure": {"cell": {"a": 5.203, "b": 8.054, "c": 10.243, "alpha": 99.61, "beta": 103.27, "gamma": 109.13}, "sites": [["Ba", "1a", 0, 0, 0], ["Ba", "1h", 0.5, 0.5, 0.5], ["S", "2i", -0.0052, 0.6928, 0.2774], ["S", "2i", 0.1706, 0.6927, 0.78], ["O", "2i", 0.0023, 0.8016, 0.1785], ["O", "2i", 0.1915, 0.2948, 0.6405], ["O", "2i", -0.1071, 0.7045, 0.774], ["O", "2i", 0.1731, 0.5176, 0.8347], ["O", "2i", 0.268, 0.6965, 0.3518], ["O", "2i", 0.2124, 0.6653, 0.6444], ["O", "2i", 0.3996, 0.8409, 0.8898]], "relaxed_in": "r²SCAN", "starting_structure": "a guess, made by putting other elements into another crystal's structure, and relaxing or resizing it with learned potentials", "slab": {"atoms": 60, "thickness_A": 20.3, "surface_cell": {"a": 5.2, "b": 10.84, "gamma": 91.1}}}, "values": {"surface_energy_J_per_m2": 0.24, "ionisation_energy_eV": 8.82, "electron_affinity_eV": 2.88, "ionisation_energy_hse06_eV": 9.73, "electron_affinity_hse06_eV": 2.71, "gap_at_face_eV": 5.08, "filled_surface_states_above_valence_top_eV": 0.87, "tensile_surface_stress_averaged_over_directions_N_per_m": 0.2, "outer_atoms_move_out_from_slab_middle_A": {"O": -0.01}}, "ground_state": {"method": "r²SCAN", "program": "dft", "energy_above_hull_meV_per_atom": 14, "magnetic_order": "none"}, "notes_on_the_results": {"notes": ["The remaining notes are on the crystal's structure and ground state.", "The crystal's relaxation moved far from the starting structure."]}, "run_times": {"this_property": ["The learned potential PET-OMat, first guess at the structure, which DFT may not use (20 atoms): 12 s on 4 vCPUs (Intel Xeon).", "The learned potential PET-OMat, screening and relaxations of candidate slabs, 3 runs (at most 128 atoms): from 2.6 min (1 face) to 12 min (12 faces) on 16 vCPUs, summing to 20 min.", "r²SCAN relaxation in a fixed cell, 8 runs (cell with vacuum): from 2.1 min (40 atoms, 8 k-points, 8 steps) to 45 min (120 atoms, 4 k-points, 20 steps) on 16 vCPUs, summing to 1.8 h.", "r²SCAN single point, 13 runs: from 6 s (20 atoms, 42 k-points) to 3.0 min (120 atoms, 6 k-points, cell with vacuum) on 16 vCPUs, summing to 13 min.", "r²SCAN single point (20 atoms, 32 k-points): 17 s on 4 vCPUs (Intel Xeon).", "r²SCAN single point with band energies, 4 runs (cell with vacuum): from 2.8 min (60 atoms, 8 k-points, bands at 22 k-points) to 11 min (120 atoms, 6 k-points, bands at 17 k-points) on 16 vCPUs, summing to 30 min.", "r²SCAN single point with band energies, 2 runs (20 atoms, bands at 1 k-point): 13 s (18 k-points) and 18 s (24 k-points) on 4 vCPUs (Intel Xeon).", "HSE06 single point with band energies (20 atoms, 18 k-points, bands at 3 k-points): 2.0 min on 16 vCPUs (AMD EPYC).", "HSE06 single point, 2 runs (cell with vacuum): 20 min (40 atoms, 6 k-points) and 21 min (60 atoms, 2 k-points) on 16 vCPUs (AMD EPYC).", "HSE06 single point (80 atoms, 4 k-points, cell with vacuum): 38 min on 32 vCPUs (AMD EPYC).", "Together these used 77 vCPU-hours.", "These runs were for 4 cuts of its faces together."]}}